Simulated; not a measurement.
{"formula": "Ti6RhAs2", "space_group": "P-62m", "property": "orbital make-up of the electronic states", "method": {"name": "r²SCAN, with Löwdin's projections of the states", "program": "our DFT code", "known_error": "In our tests on 61 crystals, our DFT code and VASP agreed within 0.05 eV on a centre and 1 point on a share nine times in ten, but another choice of orbitals often changes a share by 10 to 60% of itself, and typically moves a centre by 0.1 eV, or by 0.3 for an early metal's d and 0.7 for a metal's p."}, "notes": ["Our DFT code projects the states on free atoms' orbitals, made orthogonal by Löwdin's method, and our own script averages over energy, so counts and shares are approximate.", "A shell's centre is the mean energy of the middle 80% of its filled states, over all its element's atoms, and its marks are the means around their 10% and 90% points. Its count includes its share of the bonds, so a formally empty shell has one too.", "Energies are from the Fermi level, and states are counted down to −12 eV, or −17 for Ti 3d, As 4s and As 4p. A shell may have gaps between its marks, so its centre is a mean and needn't be a level. Weight in a distant band can pull a mark far out, and the centre too.", "Densities of states are of both spins, and are converged to about 5%, except beside narrow peaks and in dips. Those at the Fermi level are averaged over about 0.1 eV, so beside a steep edge they take in its tail.", "The rest of the states lies in shells that aren't named, such as most elements' outer s, or in no orbital, as between the atoms. Most metals' empty p shells aren't projected on, so their neighbours' counts and shares take in part of that weight."], "structure": {"cell": {"a": 7.055, "c": 3.351}, "sites": [["Ti", "3f", 0.4132, 0, 0], ["Ti", "3g", 0.7397, 0, 0.5], ["Rh", "1a", 0, 0, 0], ["As", "2d", "1/3", "2/3", 0.5]], "relaxed_in": "r²SCAN", "starting_structure": "a calculated one from the Alexandria database"}, "values": {"filled_shells": {"Ti 3d": {"electrons_per_atom": 3.0, "centre_eV": -1.61, "lower_mark_eV": -4.4, "upper_mark_eV": -0.3}, "Rh 4d": {"electrons_per_atom": 8.2, "centre_eV": -3.58, "lower_mark_eV": -4.4, "upper_mark_eV": -2.4}, "As 4s": {"electrons_per_atom": 1.6, "centre_eV": -11.95, "lower_mark_eV": -12.6, "upper_mark_eV": -9.4}, "As 4p": {"electrons_per_atom": 3.9, "centre_eV": -4.14, "lower_mark_eV": -5.7, "upper_mark_eV": -2.0}}, "states_at_the_fermi_level_per_eV_per_atom": 0.78, "mean_states_per_eV_per_atom_in_ranges_from_the_fermi_level": {"−1.5 to 0 eV": 1.03, "−0.3 to 0 eV": 0.93, "0 to 0.3 eV": 0.72, "0 to 1.5 eV": 0.86}, "shares_at_the_fermi_level_percent": {"Ti 3d": 86, "Rh 4d": 4, "As 4p": 1, "the rest": 8}, "states_at_the_fermi_level_per_eV_per_atom_of_its_element": {"Ti 3d": 1.01, "Rh 4d": 0.25, "As 4s": 0.006, "As 4p": 0.052}}, "ground_state": {"method": "r²SCAN", "program": "our DFT code", "energy_above_hull_meV_per_atom": 62, "magnetic_order": "none"}, "notes_on_the_results": {"notes": ["Within 1.5 eV of the Fermi level the density of states, per eV and atom and averaged over about 0.1 eV, is highest (1.54) at the upper end of that range. Within 1.5 eV of the Fermi level it is lowest (0.53) at +0.60 eV."]}, "run_times": {"this_property": ["Our DFT code, r²SCAN single point with density of states (9 atoms, 396 k-points, 2,420-point k-mesh for the density of states): 32 s on 16 vCPUs (Intel Xeon)."]}}